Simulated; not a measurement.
{"material": "amorphous SiO₂/largely crystalline HfO₂ with an oxide layer of 50% Ba and 50% Yb", "family": "dipole layers between amorphous silica and largely crystalline hafnia", "design": {"dopant": "Ba", "codopant": "Yb", "share": 50}, "added_cations_1e14_per_cm2": {"Ba": 3.63, "Yb": 3.63}, "method": "Learned potentials made this structure. NEP89 quenched the two films, and PET-MAD relaxed them, and then, with every mass set to 25 u, melted the middle of the stack at 5000 K, held it at 3200 K for 4.5 ps, cooled it to 1400 K in 9 ps and then to 100 K, and relaxed it. r²SCAN in VASP at 420 eV (PAW, Γ point, dipole correction) then relaxed it for up to 12 steps, towards 0.12 eV/Å. Atoms tagged 0 stayed where the potentials put them, and those tagged 2 moved as one body. A threshold shift is the vacuum step of a blank, which is the same stack with a layer of HfO₂, less this stack's. The learned potential is poor for open 4f shells, so it melted Lu in place of Yb, and only the DFT relaxation tells the two apart. There Yb is trivalent, with its 4f electrons held in the core, so their levels are left out of the gap. Our DFT code has no PAW file of Eu, Gd or Yb with 4f in the core, so VASP calculated these cells. The undoped ones are our DFT code's.", "check_against_measurements": "This method missed its check: for six elements, differences between mean shifts were 0.32 V off, where 0.25 was allowed and predicting no change gives 0.44. That supports a large change's direction, and not its size. The other quantities are unchecked. No measured shift was compared for Ba. No measured shift was compared for Yb.", "limits": "There is no silicon channel, gate metal or fixed charge, and the layer was put at the interface by hand. The potentials have no explicit long-range electrostatics. PET-MAD's energies favour large dipoles more than r²SCAN's do, so it probably exaggerates differences between layers. The slab's free faces can set its gap. The melt's height is fixed by an assumed volume for each oxide, which the added thickness mostly repeats.", "note": "This is one small glass. Its step scatters from glass to glass by 0.6 to 1.2 V, depending on the layer, so only the mean of many is a prediction. A state's shares are of its weight inside VASP's PAW spheres, and another division would give other shares.", "zero_of_the_shifts": "The blank only adds HfO₂ to HfO₂, which should shift nothing, yet its vacuum step lies 0.26 ± 0.05 V from that of the stack with no layer, for an unknown cause. So the zero of these shifts is unsure by about that much, and those from the blank were mostly more negative than the measured ones.", "threshold_shift_of_all_cells_V": {"mean": -0.922, "standard_error": 0.08, "cells": 127, "mean_from_the_stack_with_no_layer": -0.654}, "r2SCAN": {"vacuum_step_hafnia_less_silica_eV": 0.543, "slab_gap_eV": 3.859, "highest_filled_state_shares": {"Si": 0.0, "O": 0.94, "Hf": 0.06, "Ba": 0.0, "Yb": 0.0}, "lowest_empty_state_shares": {"Si": 0.29, "O": 0.59, "Hf": 0.06, "Ba": 0.03, "Yb": 0.04}, "threshold_shift_V": -2.635, "largest_force_left_eV_per_angstrom": 0.104, "dopants": {"Ba": {"effective_coordination_number": 5.57, "oxygen_bond_angstrom": 2.696, "share_of_its_oxygens_on_Si": 0.67, "share_of_its_oxygens_on_Hf": 0.38}, "Yb": {"effective_coordination_number": 5.19, "oxygen_bond_angstrom": 2.191, "share_of_its_oxygens_on_Si": 0.29, "share_of_its_oxygens_on_Hf": 0.71}}, "Si_O_Si_bridges": 43, "oxygens_on_one_Si": 10, "O_O_bonds": 0}, "structure_from_the_learned_potentials": {"cell_angstrom": [10.5, 10.5, 29.0], "elements": "Si O Si Si Si O O O O Si O O Si O O O O O Si O O Si O O Si Si O Si O Si O O O O Si O O Si O Si O O O Si Si O Si Si Si O Si O O O Si O O O O O O O O Si O O O O O Si O O O Hf Hf Hf Hf Hf Hf O Hf O Hf O O O O O Hf Hf O O O O Hf O O O Hf O O O O O Hf O O O O Hf Hf Hf Hf O O O O O O O O Hf O Hf O O O Hf O O O O Hf O O O O Hf O Hf O O Hf O O O Ba Yb Yb O O O O O O Ba Ba Ba Yb O O Yb", "tags": "111101100011101111100011001001100010010001111001001111000110010000110111121221211111212122211222211112121211212212112211112112211122112222221222111111111111111111", "positions_angstrom": [[1.103, 7.346, 9.653], [0.97, 5.736, 9.647], [9.049, 8.458, 11.232], [4.436, 8.028, 9.414], [8.864, 7.868, 6.165], [7.607, 1.353, 14.676], [5.859, 8.037, 8.67], [5.533, 2.681, 6.502], [7.373, 4.471, 5.862], [2.384, 2.802, 8.718], [1.816, 4.411, 14.361], [9.332, 4.248, 10.12], [4.932, 4.346, 11.592], [10.433, 10.126, 8.393], [3.574, 9.4, 9.189], [8.858, 1.278, 9.598], [10.2, 7.991, 10.163], [3.158, 1.557, 9.474], [7.352, 7.52, 8.983], [9.747, 3.645, 5.214], [7.304, 3.575, 8.307], [9.928, 2.061, 5.594], [4.946, 2.72, 11.408], [0.821, 4.412, 11.944], [4.35, 5.27, 8.622], [6.373, 3.944, 7.013], [3.424, 4.636, 12.168], [0.784, 9.171, 7.381], [3.167, 4.187, 8.503], [6.227, 0.624, 14.581], [9.827, 2.017, 12.01], [6.188, 0.344, 5.484], [8.029, 0.079, 7.329], [1.421, 7.861, 8.067], [0.43, 4.394, 10.387], [2.064, 2.247, 7.255], [4.922, 0.519, 7.836], [5.721, 1.358, 11.654], [10.311, 8.581, 6.244], [8.949, 4.845, 5.995], [3.718, 6.763, 8.702], [2.3, 2.302, 12.818], [8.931, 7.708, 12.612], [8.434, 4.642, 8.834], [4.257, 0.368, 9.252], [1.906, 10.106, 6.698], [2.13, 1.106, 6.121], [8.778, 1.149, 11.232], [5.07, 1.144, 6.336], [5.334, 5.141, 7.354], [3.248, 8.315, 11.952], [4.618, 7.955, 11.035], [5.324, 0.362, 10.447], [7.592, 5.95, 9.274], [7.746, 10.481, 5.723], [3.649, 1.097, 5.538], [9.071, 6.394, 5.49], [5.042, 4.977, 10.065], [7.298, 1.583, 11.662], [9.815, 1.931, 7.223], [0.899, 1.515, 5.123], [8.989, 5.709, 15.462], [9.45, 4.824, 7.552], [9.256, 0.728, 8.162], [8.181, 7.773, 7.65], [7.981, 8.925, 5.284], [6.116, 4.839, 12.523], [9.194, 10.072, 11.504], [8.751, 1.072, 5.006], [2.124, 3.912, 12.848], [7.686, 8.322, 10.344], [1.119, 3.078, 9.672], [6.387, 9.053, 18.822], [7.056, 9.129, 23.565], [8.204, 7.783, 18.72], [8.806, 6.545, 22.466], [5.303, 1.293, 22.463], [7.029, 5.054, 19.822], [5.303, 6.543, 22.467], [9.929, 6.949, 18.055], [9.538, 5.067, 17.187], [6.179, 9.535, 14.936], [7.059, 0.172, 19.802], [2.138, 9.78, 15.038], [1.802, 10.424, 23.934], [8.813, 1.278, 20.128], [0.058, 5.136, 21.986], [1.981, 6.434, 20.214], [0.055, 9.132, 23.565], [1.803, 6.543, 22.47], [0.051, 10.386, 21.981], [8.838, 9.324, 19.783], [8.401, 6.448, 20.272], [3.552, 10.381, 21.979], [0.054, 3.88, 23.567], [7.055, 2.406, 22.175], [1.802, 2.73, 23.991], [5.364, 6.163, 20.406], [5.249, 5.368, 17.046], [10.106, 3.229, 16.475], [3.762, 1.325, 18.018], [8.805, 7.981, 23.992], [5.401, 1.248, 20.365], [5.303, 10.422, 23.936], [1.819, 3.661, 16.191], [0.055, 7.662, 22.175], [2.814, 3.549, 19.637], [7.971, 8.506, 16.823], [8.802, 10.422, 23.94], [5.943, 8.69, 16.79], [8.805, 1.294, 22.465], [3.554, 9.129, 23.564], [0.144, 10.305, 19.774], [1.804, 7.983, 23.994], [6.404, 3.891, 16.299], [6.824, 6.279, 18.104], [7.056, 10.379, 21.98], [3.553, 7.656, 22.178], [6.927, 1.299, 18.004], [1.523, 7.452, 16.321], [3.811, 3.891, 16.601], [5.366, 2.416, 17.15], [0.054, 2.414, 22.172], [3.481, 1.788, 19.883], [3.585, 6.269, 18.04], [7.055, 7.656, 22.176], [8.801, 5.172, 23.937], [3.603, 5.315, 19.854], [1.736, 1.015, 20.344], [5.399, 4.046, 18.794], [5.304, 2.73, 23.99], [3.55, 5.129, 21.984], [1.501, 7.013, 18.262], [8.452, 4.044, 18.638], [7.052, 5.13, 21.982], [3.553, 2.407, 22.176], [5.302, 5.171, 23.939], [3.553, 3.878, 23.567], [8.806, 2.73, 23.993], [1.801, 1.295, 22.462], [3.045, 9.876, 12.296], [5.304, 7.981, 23.99], [7.054, 3.878, 23.565], [1.804, 5.173, 23.946], [5.004, 1.31, 15.465], [4.02, 9.234, 16.902], [9.824, 8.132, 15.118], [8.985, 2.064, 17.975], [2.182, 10.496, 17.116], [0.15, 0.731, 18.014], [1.36, 9.013, 18.815], [5.38, 0.707, 13.105], [5.292, 7.012, 15.82], [2.122, 1.762, 15.834], [2.095, 7.851, 10.845], [6.333, 7.238, 13.142], [8.496, 3.606, 13.875], [1.231, 0.571, 11.09], [3.201, 7.962, 15.338], [1.072, 5.04, 17.544], [3.469, 7.47, 13.281], [3.168, 0.859, 14.122]]}, "structure_after_r2SCAN": {"cell_angstrom": [10.5, 10.5, 29.0], "elements": "Si O Si Si Si O O O O Si O O Si O O O O O Si O O Si O O Si Si O Si O Si O O O O Si O O Si O Si O O O Si Si O Si Si Si O Si O O O Si O O O O O O O O Si O O O O O Si O O O Hf Hf Hf Hf Hf Hf O Hf O Hf O O O O O Hf Hf O O O O Hf O O O Hf O O O O O Hf O O O O Hf Hf Hf Hf O O O O O O O O Hf O Hf O O O Hf O O O O Hf O O O O Hf O Hf O O Hf O O O Ba Yb Yb O O O O O O Ba Ba Ba Yb O O Yb", "tags": "111101100011101111100011001001100010010001111001001111000110010000110111121221211111212122211222211112121211212212112211112112211122112222221222111111111111111111", "positions_angstrom": [[1.099, 7.313, 9.641], [0.952, 5.706, 9.629], [9.046, 8.422, 11.219], [4.435, 8.036, 9.389], [8.864, 7.868, 6.165], [7.597, 1.104, 14.676], [5.853, 8.039, 8.632], [5.533, 2.681, 6.502], [7.373, 4.471, 5.862], [2.384, 2.802, 8.718], [1.837, 4.27, 14.34], [9.323, 4.234, 10.121], [4.943, 4.278, 11.566], [10.433, 10.126, 8.393], [3.554, 9.397, 9.159], [8.85, 1.255, 9.6], [10.199, 7.973, 10.141], [3.156, 1.55, 9.463], [7.338, 7.523, 8.974], [9.747, 3.645, 5.214], [7.304, 3.575, 8.307], [9.928, 2.061, 5.594], [4.983, 2.659, 11.336], [0.851, 4.36, 11.926], [4.35, 5.27, 8.622], [6.373, 3.944, 7.013], [3.433, 4.535, 12.137], [0.784, 9.171, 7.381], [3.167, 4.187, 8.503], [6.187, 0.436, 14.544], [9.85, 1.981, 11.99], [6.188, 0.344, 5.484], [8.029, 0.079, 7.329], [1.421, 7.861, 8.067], [0.425, 4.364, 10.386], [2.064, 2.247, 7.255], [4.922, 0.519, 7.836], [5.733, 1.293, 11.635], [10.311, 8.581, 6.244], [8.949, 4.845, 5.995], [3.718, 6.763, 8.702], [2.322, 2.195, 12.752], [8.926, 7.622, 12.569], [8.433, 4.64, 8.84], [4.251, 0.357, 9.248], [1.906, 10.106, 6.698], [2.13, 1.106, 6.121], [8.789, 1.106, 11.239], [5.07, 1.144, 6.336], [5.334, 5.141, 7.354], [3.265, 8.247, 11.922], [4.639, 7.947, 10.999], [5.339, 0.309, 10.415], [7.586, 5.952, 9.259], [7.746, 10.481, 5.723], [3.649, 1.097, 5.538], [9.071, 6.394, 5.49], [5.048, 4.959, 10.057], [7.309, 1.522, 11.665], [9.815, 1.931, 7.223], [0.899, 1.515, 5.123], [8.952, 5.514, 15.411], [9.45, 4.824, 7.552], [9.256, 0.728, 8.162], [8.181, 7.773, 7.65], [7.981, 8.925, 5.284], [6.127, 4.745, 12.509], [9.208, 10.03, 11.504], [8.751, 1.072, 5.006], [2.137, 3.804, 12.821], [7.686, 8.335, 10.315], [1.097, 3.055, 9.642], [6.362, 8.796, 18.728], [7.037, 8.851, 23.405], [8.16, 7.534, 18.606], [8.787, 6.267, 22.306], [5.284, 1.016, 22.304], [7.008, 4.799, 19.696], [5.285, 6.265, 22.308], [9.899, 6.733, 17.939], [9.514, 4.844, 17.121], [6.078, 9.343, 14.866], [7.044, -0.078, 19.679], [2.154, 9.58, 14.981], [1.784, 10.146, 23.775], [8.79, 1.017, 19.974], [0.04, 4.859, 21.827], [1.962, 6.173, 20.081], [0.036, 8.854, 23.406], [1.785, 6.266, 22.311], [0.032, 10.108, 21.822], [8.811, 9.072, 19.639], [8.374, 6.186, 20.125], [3.534, 10.103, 21.82], [0.036, 3.602, 23.408], [7.037, 2.128, 22.016], [1.783, 2.452, 23.832], [5.342, 5.884, 20.256], [5.224, 5.146, 16.93], [10.066, 3.03, 16.36], [3.731, 1.109, 17.9], [8.787, 7.703, 23.833], [5.377, 0.975, 20.219], [5.285, 10.144, 23.777], [1.794, 3.459, 16.141], [0.037, 7.384, 22.016], [2.816, 3.281, 19.501], [7.909, 8.269, 16.708], [8.784, 10.145, 23.781], [5.895, 8.482, 16.729], [8.787, 1.016, 22.306], [3.536, 8.852, 23.404], [0.097, 10.059, 19.642], [1.785, 7.706, 23.835], [6.344, 3.66, 16.142], [6.799, 6.021, 17.987], [7.038, 10.102, 21.82], [3.535, 7.378, 22.019], [6.886, 1.05, 17.883], [1.502, 7.205, 16.23], [3.773, 3.67, 16.515], [5.336, 2.212, 17.098], [0.035, 2.136, 22.013], [3.453, 1.517, 19.777], [3.556, 6.022, 17.909], [7.036, 7.378, 22.017], [8.782, 4.894, 23.778], [3.574, 5.056, 19.719], [1.708, 0.739, 20.185], [5.386, 3.793, 18.657], [5.286, 2.452, 23.83], [3.532, 4.851, 21.824], [1.466, 6.777, 18.169], [8.414, 3.787, 18.507], [7.033, 4.852, 21.822], [3.535, 2.129, 22.017], [5.284, 4.893, 23.78], [3.534, 3.6, 23.408], [8.787, 2.453, 23.834], [1.783, 1.018, 22.302], [3.038, 9.802, 12.259], [5.286, 7.703, 23.831], [7.036, 3.6, 23.406], [1.785, 4.895, 23.787], [4.958, 1.123, 15.405], [3.979, 8.998, 16.856], [9.832, 7.937, 15.101], [8.95, 1.811, 17.815], [2.148, 10.287, 17.046], [0.102, 0.477, 17.873], [1.301, 8.767, 18.691], [5.376, 0.609, 13.056], [5.267, 6.805, 15.734], [2.054, 1.568, 15.757], [2.106, 7.791, 10.82], [6.356, 7.134, 13.176], [8.391, 3.436, 13.944], [1.233, 0.508, 11.061], [3.185, 7.749, 15.283], [1.035, 4.805, 17.483], [3.5, 7.358, 13.212], [3.142, 0.709, 14.097]]}, "run_times": ["melt and quench of 2 cells with the learned potential PET-MAD, 64 runs (162 atoms): 2,030 to 5,521 s each on 4 vCPUs (AMD EPYC, Intel Xeon).", "r²SCAN relaxation in VASP, 128 runs (162 atoms): 865 to 6,816 s each on 16 vCPUs (AMD EPYC, Intel Xeon).", "HSE06 single point in VASP, 4 runs (162 atoms): 1,138 to 2,024 s each on 16 vCPUs (AMD EPYC, Intel Xeon)."]}